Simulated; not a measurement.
{"formula": "FeCoB", "space_group": "Pmma", "property": "magnetic moments under pressure", "method": {"name": "r²SCAN, from cells of slightly less and more volume with the shape and atoms relaxed, at 0 K", "program": "dft", "known_error": "In our tests of r²SCAN on three strongly magnetic metals, the net moment's fall with pressure was within 12% of the measured one in two of them, but three times too small in YFe₂, and in 29 crystals whose d ln m/d ln V was 1 or more, another meta-GGA found no magnetic order in half, and typically differed by a factor of two in the rest."}, "notes": ["The remaining notes are on the crystal's structure and ground state.", "r²SCAN puts the magnetic metals Cr, Fe and Co too low in energy beside many of their compounds, so one that has been made can seem unstable, most of all where that element is among its competing phases.", "r²SCAN can give a metal moments that are too large, or that the real one lacks, and can choose the wrong order."], "structure": {"cell": {"a": 9.835, "b": 2.883, "c": 5.747}, "sites": [["Fe", "2e", 0.25, 0, 0.1551], ["Fe", "4i", 0.046, 0, 0.7791], ["Co", "2f", 0.25, 0.5, 0.8111], ["Co", "4j", 0.1206, 0.5, 0.4306], ["B", "2e", 0.25, 0, 0.5574], ["B", "4j", 0.0871, 0.5, 0.0581]], "relaxed_in": "r²SCAN", "starting_structure": "a calculated one from the Alexandria database"}, "values": {"log_moment_slope_with_log_volume": 0.64, "hydrostatic_bulk_modulus_GPa": 247}, "ground_state": {"method": "r²SCAN", "program": "dft", "energy_above_hull_meV_per_atom": 18, "magnetic_order": "ferromagnetic"}, "notes_on_the_results": {"notes": ["With 2% less and more volume (steps of 0.02 in ln V), and the shape and atoms relaxed, in the same magnetic order, the pressure changes by +5.14 and −4.76 GPa, which is a bulk modulus of 247 GPa. Each 1% of volume changes a by 0.33%, b by 0.37% and c by 0.30%.", "The integral of the spin density's size, which is 1.51 μB per atom, changes by −1.35% when squeezed and by +1.23% when stretched, so d ln m/d ln V is 0.64. The net moment changes by −0.042 and +0.034 μB per formula unit."]}, "run_times": {"this_property": ["r²SCAN relaxation in a fixed cell, 6 runs (18 atoms, 560 k-points, spin-polarised): from 28 s (2 steps) to 1.8 min (4 steps) on 16 vCPUs, summing to 7.4 min."]}}